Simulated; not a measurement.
{"formula": "HfTi2NbN4", "space_group": "P2/m", "property": "plasma frequency and Fermi velocity", "method": {"name": "r²SCAN", "program": "The DFT code and BoltzTraP2 26.3.1", "known_error": "In our tests on 28 metals, its plasma frequencies missed the measured ones by 13% in the median and were mostly too high, most of all in the magnets Fe and FeSn, at 1.7 and 2.6 times the measured."}, "notes": ["BoltzTraP2 interpolated the bands from 1744 irreducible k-points. The sums over the Fermi surface are at 300 K, without spin–orbit coupling. The plasma frequency is Drude's, unscreened. All electrons are taken to have one mean free path λ, which isn't calculated. Correlations that make electrons heavier are left out."], "structure": {"cell": {"a": 5.333, "b": 3.078, "c": 5.349, "beta": 109.47}, "sites": [["Hf", "1a", 0, 0, 0], ["Ti", "1f", 0, 0.5, 0.5], ["Ti", "1g", 0.5, 0, 0.5], ["Nb", "1e", 0.5, 0.5, 0], ["N", "2m", 0.2436, 0, 0.7355], ["N", "2n", 0.252, 0.5, 0.2624]], "relaxed_in": "r²SCAN", "starting_structure": "a calculated one from the Alexandria database"}, "values": {"plasma_frequency_eV": 6.98, "rms_fermi_velocity_1e5_m_per_s": 6.86, "resistivity_times_mean_free_path_1e-16_ohm_m2": 7.22, "lowest_plasma_frequency_eV": 6.19, "highest_plasma_frequency_eV": 7.52, "resistivity_times_mean_free_path_along_best_axis_1e-16_ohm_m2": 6.38, "resistivity_times_mean_free_path_along_worst_axis_1e-16_ohm_m2": 8.82}, "ground_state": {"method": "r²SCAN", "program": "dft", "energy_above_hull_meV_per_atom": 73, "magnetic_order": "none"}, "notes_on_the_results": {"notes": ["The plasma frequency is 7.52 eV along b, 7.15 at 7° from c and 6.19 at 7° from the normal to the bc plane, with a root mean square of 6.98. On their own k-mesh, these sums have 0.41 states per eV and atom at the Fermi level.", "The resistivity times λ is 6.38 × 10⁻¹⁶ Ω m² along b, 6.87 at 9° from c and 8.82 at 9° from the normal to the bc plane, with a harmonic mean of 7.22."]}, "run_times": {"this_property": ["r²SCAN single point with band energies, 5 runs (8 atoms, 540 k-points): from 5 s (bands at 241 k-points) to 17 s (bands at 1,744 k-points) on 16 vCPUs (AMD EPYC), summing to 54 s.", "BoltzTraP2, band interpolation and Boltzmann transport, 3 runs (8 atoms): from 8 s (5 bands, 241 irreducible k-points) to 22 s (6 bands, 1,744 irreducible k-points) on 4 vCPUs (AMD EPYC), summing to 41 s.", "Together these used 17 vCPU-minutes."]}}